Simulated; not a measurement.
{"formula": "Pm6WO12", "space_group": "R-3", "property": "refractive index and optical absorption", "method": {"name": "r²SCAN by independent particles, moved to HSE06's gap, without excitons, local fields, phonons or spin–orbit coupling", "program": "our DFT code", "known_error": "We have no test with 4f electrons held in the core, and in our tests on 54 other crystals with direct gaps over 1.2 eV, it missed the refractive index measured below the gap by 3% on average."}, "notes": ["If p, d or f levels of W form a band edge, spin–orbit coupling mixes them, which can brighten a weak or forbidden transition, though not one that parity forbids. The 4f electrons of Pm are held in the core, so every transition from or to them is missing, and the real crystal can absorb light below these onsets.", "The onsets share the error of HSE06's gap. In our tests on 35 oxides of early transition metals to which it gave over 4 eV, HSE06's gap was always wider than the measured one, mostly an edge of absorption, by 1.0 eV on average.", "Coordinates of k are in the reciprocal axes of the conventional cell.", "The remaining notes are on the crystal's structure and ground state.", "Pm is calculated as trivalent, with its 4f electrons held in the core, so their moment and levels are left out. Its PAW file is pslibrary's, regenerated with an added f projector that was set by agreement with VASP.", "The gap in r²SCAN is usually too narrow, but the 4f levels that are left out, above all Pr's and Tb's, can really lie inside a wide gap, and make the real one narrower still.", "With spin–orbit coupling a gap in r²SCAN is usually too narrow, so it needn't be nearer the real one than the gap without.", "The ground state's values with spin–orbit coupling are our DFT code's without it, plus the changes that VASP finds in r²SCAN, since our DFT code can't add it with our PAW files that hold 4f electrons in the core."], "caution": "Some of these results are doubtful; see the notes after them.", "structure": {"cell": {"a": 10.062, "c": 9.645}, "sites": [["Pm", "18f", 0.0457, 0.2568, 0.6449], ["W", "3a", 0, 0, 0], ["O", "18f", 0.0361, 0.2254, 0.4026], ["O", "18f", 0.0395, 0.1788, 0.8911]], "relaxed_in": "r²SCAN", "starting_structure": "a calculated one from the Alexandria database"}, "values": {"refractive_index_at_long_wavelengths": 2.04, "electronic_permittivity": 4.17, "refractive_index_at_589_nm": 2.09, "refractive_index_at_589_nm_by_polarisation": {"across c": 2.1, "along c": 2.06}, "birefringence_at_long_wavelengths": 0.04, "birefringence_at_589_nm": 0.042, "abbe_number": 30, "onset_of_direct_absorption_at_1_per_μm_eV": 4.47, "onset_above_band_gap_eV": 0.07, "onset_of_direct_absorption_at_10_per_μm_eV": 4.98, "direct_absorption_at_589_nm_per_μm": 0, "efficiency_of_an_ideal_solar_cell_0.5_μm_thick_by_direct_absorption_percent": 0.0}, "ground_state": {"method": "r²SCAN", "program": "our DFT code", "energy_above_hull_meV_per_atom": 0, "magnetic_order_without_4f_moments": "none"}, "notes_on_the_results": {"notes": ["Every transition is moved up by 1.05 eV, which makes the least direct gap 4.46 eV, as in HSE06. The band gap in HSE06 is 4.40 eV, and without phonons nothing is absorbed between the two.", "The transition across r²SCAN's least direct gap, at a point near k = (0.52, 0.28, 0.01), is weak: its Kane energy 2|p|²/m is 0.02 eV, as a mean over polarisations (0.01 across c and 0.03 along c). The first transition at that point whose mean Kane energy is 1 eV or more lies 2.99 eV higher.", "The polarisations' onsets lie close together: their spread, from where one reaches 1 per μm to where all do, is 0.03 eV.", "Up to 11 eV, the mean ε₂, smoothed by 0.1 eV, has peaks of 4.0 at 5.5 eV, 4.0 at 7.5 eV and 5.9 at 9.5 eV.", "Spin–orbit coupling, which is left out, narrows the least direct gap by an estimated 0.13 eV, and may move the onsets by as much.", "The remaining notes are on the crystal's structure and ground state.", "The ground state's band edges weren't searched for again with spin–orbit coupling, so its gap with that may be too wide."]}, "run_times": {"this_property": ["Our DFT code, HSE06 single point with band energies (19 atoms, 3×3×3 k-mesh, bands at 6 k-points): 2.7 min on 16 vCPUs (Intel Xeon).", "Our DFT code, r²SCAN single point with independent-particle optics, 2 runs (19 atoms, 81 k-points): 28 s (1 k-point for the optics, 66 empty bands) and 36 min (95 empty bands, k·p interpolation between the k-points) on 4 vCPUs (Intel Xeon).", "Together these used 3.1 vCPU-hours."]}}